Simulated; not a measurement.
{"formula": "ZrV(PO4)3", "space_group": "R3c", "property": "spin–orbit splittings at the band edges", "method": {"name": "r²SCAN with spin–orbit coupling", "program": "dft", "known_error": "In our tests on 11 semiconductors with no atom heavier than tellurium, r²SCAN's split-off energies were typically 5% under the measured ones (in Carrier and Wei, arXiv:cond-mat/0403409), while its gaps are usually too narrow, and its spin splittings have had only one test against measurement (Sakano et al., arXiv:1205.3005)."}, "notes": ["The bands, and so the gap, were made self-consistent with spin–orbit coupling, with no atom moved.", "Coordinates of k are in the reciprocal axes of the conventional cell.", "The remaining notes are on the crystal's structure and ground state.", "The gap in r²SCAN is typically 20 to 30% too narrow, by our tests."], "values": {"r²SCAN_gap_without_the_coupling_eV": 1.64, "r²SCAN_gap_with_the_coupling_eV": 1.63, "valence_top_at": "Γ", "conduction_bottom_at": "zone-boundary point k = (0, 0.5, 1)", "valence_spin_splitting_meV": 0, "valence_spin_splitting_coefficient_α_eV_Å": "under 0.05", "conduction_spin_splitting_meV": 0, "conduction_spin_splitting_coefficient_α_eV_Å": "under 0.05"}, "structure": {"cell": {"a": 8.657, "c": 21.88}, "sites": [["Zr", "6a", 0, 0, -0.0036], ["V", "6a", 0, 0, 0.2205], ["P", "18b", 0.0695, 0.3764, 0.2784], ["O", "18b", 0.0079, 0.1894, 0.5547], ["O", "18b", 0.0621, 0.194, 0.2679], ["O", "18b", 0.1245, 0.4539, 0.6204], ["O", "18b", 0.1888, 0.4645, 0.3345]], "relaxed_in": "r²SCAN", "starting_structure": "a guess, made by putting other elements into a known structure and scaling its cell"}, "ground_state": {"method": "r²SCAN", "program": "dft", "energy_above_hull_meV_per_atom": 52, "magnetic_order": "none"}, "notes_on_the_results": {"notes": ["Without the coupling, neither edge is a threefold level that lies clear of the other bands, so no split-off energy is given.", "Spins at the valence edge: the band's two branches lie within 1 meV of each other. Near Γ they have no splitting that is linear in k, or one with a coefficient under 0.05 eV Å.", "Spins at the conduction edge: the band's two branches lie within 1 meV of each other. Near the zone-boundary point k = (0, 0.5, 1) they have no splitting that is linear in k, or one with a coefficient under 0.05 eV Å. The fit gives about 0.019, which is too small to be resolved here."]}, "run_times": {"this_property": ["r²SCAN+SOC single point with band energies (34 atoms, 3×3×3 k-mesh, with a search for the band edges over many further k-points): 70 s on 16 vCPUs (AMD EPYC)."]}}